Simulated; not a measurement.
{"step": "MoOCl4* + Al* → MoOCl3* + AlCl*", "face": "Mo(321)", "about": "Part of a network of reactions for the thermal atomic layer deposition of Mo on itself. The slab was cut from the crystal at rev-vdW-DF2's lattice (a = 3.149 Å), and is 8.2 Å thick, with its lowest 45% of atoms held. It has narrow (110) terraces, between close-packed steps. In rev-vdW-DF2's tests of this slab with Cl, CO and an adatom, a finer k-mesh than the energies' moved an energy of adsorption by up to 0.02 eV (0.9%), a wider cell (where the site was the same) by 0.010 eV (0.5%), and more held layers by 0.007 eV (0.4%), where the percentages are of those energies' mean size.", "method": "Plane-wave PAW DFT in our DFT code. rev-vdW-DF2 made the structures and vibrations, from starts that learned potentials proposed, and r²SCAN+rVV10, optB88-vdW and RPBE are single points on those structures. optB88-vdW is close kin to rev-vdW-DF2, so their agreement shows little, and RPBE has no dispersion, so it binds large fragments too weakly. A star marks what is adsorbed. Each fragment is alone in its cell on a clean face, where a film that grows is crowded and rough. Energies are electronic, with no zero-point energy unless they say so. The slab is Mo66, with its lowest 30 atoms held, in a cell of 1.11 nm² by 25 Å, with a dipole correction. Its k-mesh is 2×2 shifted for structures and 3×3 for energies, which are extrapolated from a Gaussian smearing of 0.2 eV. Each energy had a search for lower electronic states. rev-vdW-DF2's also tested for a magnet, and the other methods have spin only where it found one. Wavenumbers are with the slab held still, so by the reduced mass the stretch of a bond to one of its atoms is too low, by up to about half where that atom is much the lighter. Reactants and products are each at their lowest found, and apart, from runs that aren't among those timed here. For a metal complex that any cycle doses, a whole silane, H2, O2, O3 and N2O, that is only among the forms in which it lands from the gas. Atoms count as bonded within 1.22 times the sum of their covalent radii plus 0.1 Å, and hollows of different stacking aren't told apart.", "search": "The learned potential PET-MAD began 18 scans and 40 guesses with the bonds half made, and refined the lowest, which it also tried at 24 other places. Another learned potential climbed from 32 copies of the lowest tops. DFT tried 1 of the lowest paths, and a lower one may exist. Moves between sites and conformers are taken to be faster than the step. One calculator jumped between all these structures, which is the likely cause of any warning on its trajectory's energy.", "known_errors": ["Against 15 barriers of small molecules on Ru, Rh, Ir and NiAl, derived from measurements (three are those of functionals that match molecular beams, one of them RPBE), the mean absolute error was 0.41 eV (46% of the mean size) in rev-vdW-DF2, 0.50 (55%) in r²SCAN+rVV10, 0.35 (39%) in optB88-vdW and 0.16 (18%) in RPBE. On average rev-vdW-DF2 put the 7 from the gas 0.56 eV (77%) too low, the 5 splittings on the surface 0.29 eV (31%) too low and the 3 recombinations 0.28 eV (22%) too high. In rev-vdW-DF2, 29 differences between them of over 0.2 eV (0.87 on average) were 58% off, and 86% had the right sign. So rev-vdW-DF2 missed our pass mark (0.2 eV and 25%, with differences under 50% off and 85% right in sign). RPBE met it. Trends between faces are barely tested. No measured case had a halogen, a precursor or a large ligand, or was on Mo or a silicide.", "In all 26 whole reactions that were checked against tabulated enthalpies (of metal halides, carbonyls and RuO₄), all four methods put the way from the gaseous precursor to the film too far uphill, by a mean 1.6 to 1.9 eV a molecule (47% to 57% of the mean size). Their spread doesn't show this error, and how it's shared among the steps is unknown.", "A random 162 steps were searched again on PET-MAD alone, about three times as hard and from another seed. In rev-vdW-DF2 its top was over 0.1 eV lower (about 14% of a typical barrier) in 24, and that much higher in 11. Only 10 of the lower ones were converged saddles that lead to the products, and those were at most 0.5 eV lower.", "As a test of the program alone, VASP made r²SCAN+rVV10 single points on the same structures for 1099 steps of smaller fragments without spin. Its barriers differed from our DFT code's by a mean 0.004 eV (0.6% of their mean size), and by at most 0.03."], "outcome": "On the lowest proposed path DFT couldn't converge this step's saddle, so the barrier is only an estimate, which may be too high or too low. The top is no stationary point: DFT relaxed it with its reacting coordinates held where PET-MAD's path was highest, and with springs on any other bond within the adsorbate that was about to part. ", "reaction_energy_eV": {"rev-vdW-DF2": -1.16, "r²SCAN+rVV10": -1.29, "optB88-vdW": -1.15, "RPBE": -1.24, "range": "0.14 eV, 12% of their mean size (0.14 eV without RPBE)", "signs": "agree"}, "in_rev-vdW-DF2": {"apart": {"MoOCl4*": "Mo to 4 Mo; Cl to 2 Mo (×3); O to 3 Mo", "Al*": "Al to 6 Mo", "AlCl*": "Al to 6 Mo; Cl to 2 Mo", "MoOCl3*": "Mo to 5 Mo; Cl to 3 Mo; Cl to 2 Mo; Cl to 1 Mo; O to 2 Mo"}, "at_the_top": {"bonds_to_the_slab_Å": {"Mo1–Mo(s)": [2.63, 2.67, 2.9, 3.24], "Cl2–Mo(s)": [2.46, 2.56], "Cl3–Mo(s)": [2.53], "Cl5–Mo(s)": [2.42, 2.64], "O6–Mo(s)": [2.06, 2.12, 2.2], "Al7–Mo(s)": [2.63, 2.7, 2.7, 2.98, 3.03, 3.03]}, "own_bonds_Å": {"Mo1–Cl2": 2.68, "Mo1–Cl3": 2.58, "Mo1–Cl4": 2.37, "Mo1–Cl5": 2.68, "Mo1–O6": 1.99, "Cl3–Al7": 2.68}, "bader_charge_e": -1.55, "bader_charges_e": {"Mo1": 1.17, "Cl2": -0.57, "Cl3": -0.65, "Cl4": -0.53, "Cl5": -0.54, "O6": -1.11, "Al7": 0.68}, "work_function_eV": {"clean": 4.45, "with_it": 5.18}, "d_band_centre_of_the_bonded_atoms_when_clean_eV": -0.2, "largest_move_of_a_slab_atom_Å": 0.18, "wavenumbers_cm-1": "10i 52 77 84 118 122 132 135 144 161 186 195 219 240 246 254 267 293 321 405 559"}}, "notes": ["Past the top further bonds part, to give MoOCl2* + AlCl* + Cl*, so the path doesn't end at the equation's products, and any backward rate follows only from detailed balance."], "run_times": ["a search for a fragment's poses with the learned potential PET-MAD (72 atoms): 441 s on 16 vCPUs (AMD EPYC).", "a search for a step's saddles with the learned potential PET-MAD (73 atoms): 1,154 s on 16 vCPUs (AMD EPYC).", "rev-vdW-DF2 search for a saddle and its ends in our DFT code, with the learned potential PET-MAD choosing the steps (73 atoms): 4,074 s on 16 vCPUs (AMD EPYC).", "rev-vdW-DF2 relaxation of a slab in our DFT code (66 atoms): 29 s on 16 vCPUs (AMD EPYC).", "rev-vdW-DF2 single point on a slab in our DFT code, with a search for lower electronic states, 3 runs (66 to 73 atoms): 16 to 382 s each on 16 vCPUs (AMD EPYC).", "r²SCAN+rVV10 single point on a slab in our DFT code, with a search for lower electronic states, 2 runs (66 to 73 atoms): 117 to 133 s each on 16 vCPUs (AMD EPYC).", "optB88-vdW single point on a slab in our DFT code, with a search for lower electronic states, 2 runs (66 to 73 atoms): 36 to 62 s each on 16 vCPUs (AMD EPYC).", "RPBE single point on a slab in our DFT code, with a search for lower electronic states, 2 runs (66 to 73 atoms): 34 to 58 s each on 16 vCPUs (AMD EPYC).", "searches for saddles and their ends with a learned potential, and not DFT (73 atoms): 41 s on one shared H100.", "rev-vdW-DF2 force constants of an adsorbate by finite differences in our DFT code, 2 runs (73 atoms): 287 to 294 s each on 16 vCPUs (AMD EPYC)."]}